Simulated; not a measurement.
{"material": "amorphous Hf₀.₈Pr₀.₂O₁.₉ on GaN", "family": "amorphous insulators on GaN and silicon carbide", "design": {"channel": "GaN", "host": "Hf", "guest": "Pr", "share": 0.2, "nitrogen": 0}, "what": "one cell of amorphous Hf₀.₈Pr₀.₂O₁.₉", "formula": "Hf24Pr6O57", "method": "Quenched from the melt with the learned potential PET-MAD, which also gave the vibrations, and relaxed with its cell in r²SCAN (our DFT code). The gap with vibrations is from one snapshot, so its difference from the gap at rest is noisy. A gap is at Γ. It passes over one filled level for every 20 anions, and up to as many empty ones that are spread over fewer than ten atoms. The optical permittivity is from r²SCAN in VASP.", "check_against_measurements": {"summary": "Barriers for holes were compared with 18 photoemission values from three groups, mostly of simple oxides on GaN. A change of insulator within one group's values was 0.63 eV off, against 1.03 eV for predicting no change, but among the metal oxides alone it was hardly better than predicting no change. Barriers for electrons failed the same check (1.6 eV off, no better than no change), and oxynitrides, the interface's own dipole and the other properties are unchecked.", "properties": {"barrier for holes": {"bar": "missed, with an error in a change of 0.63 eV, where 0.5 was allowed and predicting no change gives 1.03", "least_change_taken_as_resolved": "0.65 eV"}}, "failed": {"barrier for electrons": "an error in a change of 1.63 eV, against a bar of 0.50 and 1.60 for predicting no change"}}, "known_limit": "Against 12 measured cases on GaN and SiC, ten of this method's conduction edges were within about 0.8 eV, as often high as low. MgO's was about 3 eV too low, and that of an oxide of Al and Ti 1.5 eV too high. So a change in the barrier for electrons between insulators was no better than predicting none. Where our DFT code holds a lanthanide's 4f shell in the core, it uses pslibrary's PAW files with an added f projector. That projector was set by agreement with VASP, so a repeat in VASP isn't wholly independent.", "caveats": ["The learned potential treated Pr as La. DFT has Pr with its 4f shell in the core, so the edges leave out any 4f levels.", "By our own rule, a cell is partly crystallised if its cations' strongest Bragg peak is over half a perfect crystal's. Glassy ones have 0.15 to 0.4 of it, and some lie between.", "The hybrid's gaps of these glasses can miss those of real films by about 2 eV either way. Silica's is 9.9 eV against a measured 8.9 (Afanas'ev and Stesmans, 2000), and MgO's barriers on GaN are 2.3 eV for holes and 0.1 for electrons, against a measured 1.2 and 2.8 (Supardan and colleagues, 2019)."], "quench_ps": 14.1, "partly_crystallised": false, "density_g_cm3": 8.492, "optical_permittivity_zz": 4.105, "gap_ev": {"r2scan": 4.317, "hse06": 5.361, "dielectric_dependent_pbe0": 6.058, "dielectric_dependent_pbe0_with_vibrations": 5.871}, "cations": {"Hf": {"anions_around": 6.292, "median_bond_angstrom": 2.093}, "Pr": {"anions_around": 7.0, "median_bond_angstrom": 2.48}}, "largest_force_left_ev_angstrom": 0.053, "structure_from_learned_potential": {"lattice_angstrom": [[10.625, 0.0, 0.0], [0.0, 10.625, 0.0], [0.0, 0.0, 10.625]], "sites_fractional": [["O", 0.9153, 0.5829, 0.7101], ["O", 0.4703, 0.6253, 0.5299], ["Hf", 0.4427, 0.7831, 0.4063], ["Hf", 0.5841, 0.297, 0.2373], ["O", 0.9372, 0.7145, 0.9387], ["Pr", 0.3018, 0.4744, 0.4846], ["Hf", 0.4925, 0.9008, 0.776], ["O", 0.0106, 0.3881, 0.147], ["O", 0.1988, 0.4125, 0.9228], ["O", 0.6736, 0.0179, 0.0142], ["O", 0.8037, 0.2928, 0.6066], ["O", 0.2093, 0.1166, 0.3417], ["O", 0.1587, 0.4097, 0.6705], ["O", 0.4959, 0.6947, 0.1036], ["O", 0.4686, 0.912, 0.2534], ["Hf", 0.9734, 0.6761, 0.5439], ["O", 0.4712, 0.536, 0.9153], ["O", 0.5968, 0.061, 0.75], ["Hf", 0.0917, 0.5254, 0.7928], ["Pr", 0.3049, 0.0399, 0.1383], ["Pr", 0.1548, 0.0342, 0.5386], ["Hf", 0.8481, 0.7519, 0.1116], ["O", 0.8348, 0.5996, 0.4301], ["Pr", 0.5041, 0.1223, 0.5437], ["O", 0.3949, 0.7278, 0.754], ["O", 0.2638, 0.8547, 0.4438], ["O", 0.2157, 0.831, 0.1668], ["O", 0.705, 0.5546, 0.8535], ["Hf", 0.1544, 0.7468, 0.3272], ["Hf", 0.5866, 0.1771, 0.9568], ["O", 0.6231, 0.7655, 0.7513], ["Hf", 0.7883, 0.1162, 0.7177], ["O", 0.306, 0.2003, 0.5995], ["O", 0.1479, 0.1843, 0.1077], ["Hf", 0.7949, 0.4228, 0.7472], ["Hf", 0.2225, 0.8009, 0.7573], ["Hf", 0.2918, 0.2932, 0.7659], ["O", 0.4775, 0.1826, 0.1267], ["Hf", 0.5695, 0.8684, 0.101], ["O", 0.0743, 0.8985, 0.6948], ["O", 0.4276, 0.2226, 0.8729], ["O", 0.4088, 0.431, 0.6875], ["O", 0.8351, 0.7885, 0.6118], ["Pr", 0.7533, 0.8797, 0.4323], ["Hf", 0.6215, 0.5749, 0.0273], ["O", 0.1422, 0.6601, 0.651], ["O", 0.617, 0.7101, 0.3573], ["O", 0.7502, 0.8906, 0.2022], ["O", 0.3294, 0.9539, 0.6961], ["O", 0.5335, 0.4473, 0.1354], ["Hf", 0.1012, 0.7847, 0.0276], ["O", 0.9747, 0.1206, 0.6854], ["Hf", 0.1204, 0.2679, 0.2743], ["Hf", 0.9225, 0.4985, 0.2855], ["O", 0.2564, 0.3887, 0.274], ["O", 0.7016, 0.7586, 0.9912], ["O", 0.532, 0.9097, 0.5212], ["O", 0.9526, 0.4029, 0.8589], ["O", 0.018, 0.6762, 0.1832], ["O", 0.7862, 0.5765, 0.1551], ["O", 0.007, 0.8263, 0.4269], ["Hf", 0.5158, 0.58, 0.7344], ["O", 0.3186, 0.6452, 0.3199], ["O", 0.7595, 0.0687, 0.5402], ["O", 0.6674, 0.5094, 0.6229], ["O", 0.9618, 0.9163, 0.075], ["Hf", 0.831, 0.0684, 0.1159], ["Hf", 0.8045, 0.7544, 0.7957], ["Hf", 0.0547, 0.2921, 0.9798], ["O", 0.5095, 0.402, 0.3947], ["O", 0.4539, 0.9298, 0.9606], ["O", 0.1746, 0.9168, 0.9162], ["O", 0.7147, 0.2652, 0.8353], ["O", 0.6336, 0.1712, 0.3711], ["O", 0.1499, 0.1774, 0.8489], ["O", 0.9808, 0.335, 0.3906], ["Hf", 0.028, 0.0244, 0.8386], ["Hf", 0.636, 0.5392, 0.4401], ["O", 0.8428, 0.9475, 0.8136], ["Hf", 0.814, 0.2288, 0.4236], ["O", 0.9276, 0.1435, 0.9664], ["Pr", 0.3307, 0.5262, 0.0992], ["O", 0.1867, 0.6654, 0.905], ["O", 0.0766, 0.5798, 0.4016], ["O", 0.7168, 0.2355, 0.1075], ["O", 0.7494, 0.3925, 0.3325], ["O", 0.8904, 0.1118, 0.2916]]}, "structure_after_r2scan": {"lattice_angstrom": [[10.813, -0.207, 0.136], [-0.207, 10.55, -0.172], [0.136, -0.172, 10.364]], "sites_fractional": [["O", 0.9238, 0.5831, 0.7078], ["O", 0.475, 0.6281, 0.5324], ["Hf", 0.4438, 0.7833, 0.407], ["Hf", 0.5819, 0.2949, 0.2378], ["O", 0.9291, 0.7172, 0.9439], ["Pr", 0.3029, 0.4739, 0.4824], ["Hf", 0.4952, 0.8936, 0.7651], ["O", 0.0109, 0.3917, 0.1425], ["O", 0.2022, 0.4111, 0.9137], ["O", 0.675, 0.018, 0.0165], ["O", 0.8246, 0.2926, 0.6123], ["O", 0.1868, 0.1099, 0.3352], ["O", 0.1633, 0.3932, 0.6558], ["O", 0.4888, 0.6975, 0.0991], ["O", 0.4665, 0.9175, 0.2613], ["Hf", 0.9818, 0.6961, 0.552], ["O", 0.4765, 0.5212, 0.9182], ["O", 0.609, 0.0566, 0.7601], ["Hf", 0.0963, 0.5162, 0.7772], ["Pr", 0.2959, 0.0418, 0.1297], ["Pr", 0.1589, 0.028, 0.5396], ["Hf", 0.8438, 0.7588, 0.1218], ["O", 0.8345, 0.6236, 0.4256], ["Pr", 0.5146, 0.1298, 0.5628], ["O", 0.3935, 0.72, 0.7663], ["O", 0.2703, 0.8523, 0.4512], ["O", 0.2171, 0.8304, 0.1619], ["O", 0.7088, 0.5594, 0.8587], ["Hf", 0.1593, 0.7497, 0.3274], ["Hf", 0.5822, 0.1668, 0.9487], ["O", 0.6215, 0.76, 0.7573], ["Hf", 0.8001, 0.1167, 0.7221], ["O", 0.3137, 0.1901, 0.5891], ["O", 0.1395, 0.1817, 0.0981], ["Hf", 0.7979, 0.4266, 0.7511], ["Hf", 0.2266, 0.7953, 0.7548], ["Hf", 0.2927, 0.2859, 0.7609], ["O", 0.4718, 0.1824, 0.1225], ["Hf", 0.5652, 0.8749, 0.1024], ["O", 0.0653, 0.8666, 0.6979], ["O", 0.4334, 0.2168, 0.8527], ["O", 0.4065, 0.4278, 0.6821], ["O", 0.8315, 0.7873, 0.6182], ["Pr", 0.7488, 0.8724, 0.443], ["Hf", 0.6192, 0.5772, 0.0355], ["O", 0.1576, 0.6479, 0.6376], ["O", 0.6137, 0.7133, 0.3499], ["O", 0.7531, 0.9051, 0.212], ["O", 0.3311, 0.9483, 0.6988], ["O", 0.5317, 0.4513, 0.149], ["Hf", 0.0944, 0.7831, 0.0265], ["O", 0.9804, 0.0974, 0.6769], ["Hf", 0.1027, 0.2613, 0.2733], ["Hf", 0.9208, 0.5078, 0.2864], ["O", 0.2467, 0.3807, 0.2749], ["O", 0.7005, 0.7629, 0.0029], ["O", 0.5342, 0.906, 0.5411], ["O", 0.9564, 0.3991, 0.8518], ["O", 0.0109, 0.6867, 0.1872], ["O", 0.7821, 0.5795, 0.1552], ["O", 0.0212, 0.8427, 0.4304], ["Hf", 0.516, 0.5751, 0.7365], ["O", 0.319, 0.6453, 0.3172], ["O", 0.7592, 0.0731, 0.5403], ["O", 0.6677, 0.5016, 0.622], ["O", 0.9621, 0.9264, 0.067], ["Hf", 0.8301, 0.0745, 0.1106], ["Hf", 0.8003, 0.7528, 0.8043], ["Hf", 0.0554, 0.2937, 0.9739], ["O", 0.5071, 0.402, 0.3993], ["O", 0.4586, 0.9419, 0.9605], ["O", 0.1751, 0.9177, 0.9172], ["O", 0.7149, 0.2681, 0.8371], ["O", 0.631, 0.1773, 0.3776], ["O", 0.1492, 0.1689, 0.8381], ["O", 0.9738, 0.3516, 0.3922], ["Hf", 0.0255, 0.0118, 0.842], ["Hf", 0.6352, 0.5424, 0.4384], ["O", 0.8401, 0.9457, 0.8208], ["Hf", 0.8125, 0.2374, 0.4234], ["O", 0.9218, 0.1482, 0.9516], ["Pr", 0.3327, 0.5189, 0.1037], ["O", 0.1748, 0.6617, 0.9008], ["O", 0.0712, 0.5896, 0.4007], ["O", 0.7133, 0.2375, 0.1073], ["O", 0.7478, 0.399, 0.3369], ["O", 0.9012, 0.1358, 0.2816]]}, "run_times": ["r²SCAN and HSE06 on the channel's crystal in our DFT code (4 atoms): 11 s on 16 vCPUs (Intel Xeon).", "melt, quench and vibrations of the glass with PET-MAD, 6 runs (87 atoms): 1,270 to 1,957 s each on 4 vCPUs (AMD EPYC).", "r²SCAN relaxation of the glass in our DFT code, 6 runs (87 atoms): 166 to 411 s each on 16 vCPUs (AMD EPYC, Intel Xeon).", "levels of the glass in our DFT code, once with HSE06 and twice with dielectric-dependent PBE0, 6 runs (87 atoms): 377 to 955 s each on 16 vCPUs (AMD EPYC, Intel Xeon).", "melt and quench of the insulator on the channel with PET-MAD, 10 runs (293 atoms): 583 to 1,650 s each on 16 vCPUs (AMD EPYC, Intel Xeon).", "r²SCAN relaxation of the stack in our DFT code, 10 runs (383 atoms): 547 to 2,046 s each on 16 vCPUs (AMD EPYC, Intel Xeon)."]}